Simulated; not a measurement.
{"title": "A matched pair for the selective deposition of Mo: Mo(CO)₆, with no inhibitor, on Mo(110) and on HfO₂", "precursor": "Mo(CO)₆ [hexacarbonylmolybdenum]", "co-reactant": "H₂ [hydrogen]", "series": ["Selective deposition: each precursor, with no inhibitor, on two surfaces. The first is bare Mo(110), and the second is amorphous HfO₂ with 6.7 OH per nm²", "Selective deposition: Mo(CO)₆ [hexacarbonylmolybdenum], with no inhibitor, on two surfaces. The first is bare Mo(110), and the second is each member in turn"], "method": "Plane-wave PAW DFT, on periodic slabs. Learned potentials quenched any glass and proposed the poses and paths, and r²SCAN+rVV10 refined the lowest, so it gives the structures, bond lengths and charges. The other functionals' energies are single points on those structures, with hybrids only where the slab has a gap. A lower pose or path may exist, and only a few sorts of first reaction were searched.", "known_errors": "Such calculations failed our test of whether they predict a measured selectivity. A kinetic rule, which we fixed beforehand, turned their energies into a call of growth on one surface, on the other, or with no selectivity. It was right for 22 of 50 published cases (44%), where always saying “no selectivity” is right for 25. Of the 25 selective cases it got 6 and had 3 backwards, and it called 9 of the other 25 selective. Where all the functionals agreed it was right for 19 of 38. On 24 further cases it got 11, as does that same guess. This tests the slabs, the energies and that rule together, and says nothing of any one energy's accuracy. The simpler comparisons of rates that are given here weren't tested themselves, and neither they nor the methods' agreement should be read as a forecast of whether or where a film grows. Each surface is one small, ideal patch, which is taken to stay as it is. A rate is that of the most reactive site that was found, however scarce, so a face with few such sites can seem as reactive as one with many. Steps, grain boundaries, dirt, later reactions, the precursor's decomposition in the gas and the growth of nuclei are left out, so a ratio of first steps' rates isn't a film's selectivity. This method's transition states missed our check against measurements: r²SCAN+rVV10 put 18 of 19, mostly of small molecules on silicon and metals, lower against the gas than experiments do, and was off by 0.38 eV on average (76% of their mean size, or 3.7 decades in a rate at 250 °C), and rev-vdW-DF2 by 0.30 eV (59%). A second check judged r²SCAN+rVV10's mean errors by pass marks that we fixed beforehand. Its measurements are mostly of small molecules, and its desorptions mostly of weakly bound ones, near 200 K. The 55 free-energy barriers to desorption from metals were 22% off, mostly too high, which passes, but is no better than guessing one value for all (rev-vdW-DF2 was 30% off, mostly too low, and misses). Without Au and Ag r²SCAN+rVV10's error is 32%, which would miss. The 31 on bare oxides and graphite were 18% off, which passes (rev-vdW-DF2 was 29% off, and misses). The 20 prefactors of desorption were 1.5 decades off, mostly too high, which only just passes, but is no better than guessing one value for all. The 16 free-energy barriers to a first reaction on metals were 26% off, mostly too low, which misses (rev-vdW-DF2 was 26% off, mostly too low, and misses). The 14 free-energy barriers to a layer's decomposition on metals were 51% off, mostly too high, which misses, and is no better than guessing one value for all (rev-vdW-DF2 was 50% off, and misses). The worst was four times too high, in a perfect layer that left its fragments no free site, and 3 more layers gave no value. The 10 chances that a precursor reacts at a collision were 4.2 decades off, too high in 8, which misses, and is no better than guessing one value for all (rev-vdW-DF2 was 4.0 decades off, too high in 8, and misses). About half of those references are our estimates from the dose that saturates a face, whereas the calculation is for its best site. The 12 chances that H₂ or CH₄ reacts at a collision with a metal were 1.6 decades off, too high in 12, which passes (rev-vdW-DF2 was 1.0 decades off, too high in 10, and passes). The 43 full layers' densities were 27% off, which misses. On metals the outcome was right for 42 of 43 molecules that react on heating, and 18 of 27 that leave whole, which misses. Another 5 of its slowest cases hadn't ended. No rate was checked for a precursor of Mo, Ru or Hf, on a native oxide, or for any precursor on a layer.", "definitions": "Energies are electronic ones, in eV, with no zero-point term. A binding energy, a top and a reaction energy count from the surface and the molecule apart, and are negative where they lie lower. A reaction's top is its highest saddle, or what stands in for one, and its products may lie higher still. Its barrier is that top above the whole molecule's bound state, as it's given. No barrier was searched between that state and the gas or a path's start, so the desorption barrier is taken as the binding's size. A reaction's values are those of the site where its path was followed, and its product may lie lower at another. A table of the fastest reaction's rates takes each method's own fastest at each temperature. A star marks what is bound to the surface, and ·H a molecule or ligand that has taken up a hydrogen.", "rates": {"about": "Rates are by transition-state theory, from each named method's energies on r²SCAN+rVV10's structures, with a value for each temperature. The spread is the range of the methods' logarithms. rev-vdW-DF2 and optB88-vdW are close kin, so their agreement shows little. Gases are ideal, with their translation, rigid rotation, symmetry number and spin. Calculated vibrations are r²SCAN+rVV10's harmonic ones, of the whole molecule and of the surface's light atoms that it engages. A small imaginary one counts as real, and any under 50 cm⁻¹ is raised to that. Every site is taken to cover 0.2 nm², to match the calculated one, to ignore its neighbours and to trap each molecule that strikes it while it's empty. Desorption follows from that by detailed balance. “At once” marks a constant over kT/h, about 10¹³ s⁻¹, where this theory fails and no spread is given. A reaction's rate is how fast an unreacted site is converted for good, if that were its only reaction. A product can fall back until its by-product leaves, or until a further step uses it up, which is assumed to take a second. Only the time that a site spends unreacted is counted, so a rate can exceed that step's. An H atom that splits off an arriving molecule on a metal is assumed not to return. The rate includes the wait for a molecule, so it can't exceed the collisions, and methods that all reach that limit may still differ on the barrier. Tunnelling, other conformers and a weakly bound molecule's free gliding are left out, so the spread isn't the whole error. These are single steps on an ideal face, and not rates of growth.", "celsius": [150, 250, 350], "pressures_Pa": {"precursor": 10, "co-reactant": 100}}, "surfaces": {"Mo(110)": {"is": "bare Mo(110)", "work_function_eV": {"r²SCAN+rVV10": 4.74}}, "HfO₂": {"is": "amorphous HfO₂ with 6.7 OH per nm²", "note": "This is one patch of 1.2 nm² of one glass, whose sites differ from each other and from other patches'.", "slab's_band_edges_from_the_vacuum_eV": {"r²SCAN+rVV10": {"highest_filled": -5.69, "lowest_empty": -1.4}, "HSE06-D3(BJ)": {"highest_filled": -6.39, "lowest_empty": -1.07}}}}, "precursor_on_the_clean_surfaces": {"Mo(110)": {"cell": "1.12 nm², 64 atoms before the gas, 3×3 k-points and 540 eV", "doubts": ["Some of these results are doubtful; see the notes after them."], "whole_molecule": {"held_by": "9 bonds between its C and the face's Mo, 4 bonds between its Mo and the face's Mo and 5 bonds between its O and the face's Mo", "shortest_distances_Å": {"its C to the face's Mo": 2.02, "its Mo to the face's Mo": 2.69, "its O to the face's Mo": 2.12}, "its_most_stretched_bond": "Mo–C, by 22%", "bader_charge_of_the_bound_molecule_e": -3.18, "binding_energy_eV": {"r²SCAN+rVV10": -5.35, "rev-vdW-DF2": -4.77, "optB88-vdW": -4.51, "spread": "0.84 eV (16%)"}, "vibrations": "calculated", "desorption": {"log10_prefactor_per_second_at_250_C": 20.0, "log10_rate_constant_per_second": {"r²SCAN+rVV10": [-44.3, -32.0, -23.7], "rev-vdW-DF2": [-37.4, -26.4, -19.0], "optB88-vdW": [-34.3, -23.9, -16.9], "spread": [10.0, 8.1, 6.8]}}}, "fastest_reaction_by_r²SCAN+rVV10_at_250_C": {"equation": "Mo(CO)₆ → Mo(CO)₅* + CO*", "doubts": ["Some of these results are doubtful; see the notes after them."], "sort": "scission of its Mo–CO bond", "lengths_at_its_top_Å": {"Mo–C, parting": 2.7}, "bader_charge_of_the_gas's_atoms_at_its_end_e": -3.06, "barrier_eV": {"r²SCAN+rVV10": 0.04, "rev-vdW-DF2": 0.15, "optB88-vdW": 0.19, "spread": "0.15 eV"}, "top_eV": {"r²SCAN+rVV10": -5.31, "rev-vdW-DF2": -4.62, "optB88-vdW": -4.32, "spread": "0.99 eV (19%)"}, "reaction_energy_eV": {"r²SCAN+rVV10": -5.92, "rev-vdW-DF2": -5.3, "optB88-vdW": -5.03, "spread": "0.89 eV (15%)"}, "vibrations": "calculated", "log10_prefactor_per_second_at_250_C": 12.5, "notes_on_the_results": {"doubts": ["One of its bonds parts where no saddle was located, so its saddle is that of another stage.", "Its reaction energy is that of a lower form of the product, to which no way was calculated."]}}, "log10_rate_of_the_fastest_reaction_per_site_per_second": {"r²SCAN+rVV10": [4.2, 4.1, 4.1], "rev-vdW-DF2": [4.2, 4.1, 4.1], "optB88-vdW": [4.2, 4.1, 4.1], "spread": [0.0, 0.0, 0.0]}, "notes_on_the_results": {"doubts": ["The bound molecule has a bond far longer than in the gas (Mo–C, by 22%), so it's only loosely called whole."]}}, "HfO₂": {"cell": "1.19 nm², 105 atoms before the gas, 1×1 k-points and 540 eV", "whole_molecule": {"held_by": "1 hydrogen bond between its O and the face's H", "shortest_distances_Å": {"its O to the face's H": 2.15}, "bader_charge_of_the_bound_molecule_e": -0.03, "binding_energy_eV": {"r²SCAN+rVV10": -0.75, "rev-vdW-DF2": -0.56, "optB88-vdW": -0.83, "HSE06-D3(BJ)": -0.97, "ωB97M-V": -0.81, "spread": "0.41 eV (55%)"}, "vibrations": "calculated", "desorption": {"log10_prefactor_per_second_at_250_C": 16.9, "log10_rate_constant_per_second": {"r²SCAN+rVV10": [9.3, 10.7, 11.7], "rev-vdW-DF2": [11.5, 12.5, "at once"], "optB88-vdW": [8.3, 9.9, 11.0], "HSE06-D3(BJ)": [6.6, 8.6, 9.9], "ωB97M-V": [8.5, 10.1, 11.2], "spread": [4.9, 3.9, null]}}}, "fastest_reaction_by_r²SCAN+rVV10_at_250_C": {"equation": "Mo(CO)₆ → Mo(CO)₅* + CO", "sort": "loss of its CO to the gas", "lengths_at_its_top_Å": {"Mo–C, parting": 2.66, "Mo–O, forming": 2.86}, "barrier_eV": {"r²SCAN+rVV10": 1.07, "rev-vdW-DF2": 1.13, "optB88-vdW": 1.09, "HSE06-D3(BJ)": 1.21, "ωB97M-V": 1.16, "spread": "0.14 eV (13%)"}, "top_eV": {"r²SCAN+rVV10": 0.32, "rev-vdW-DF2": 0.56, "optB88-vdW": 0.26, "HSE06-D3(BJ)": 0.24, "ωB97M-V": 0.35, "spread": "0.32 eV (100%)"}, "reaction_energy_with_the_by_product_in_the_gas_eV": {"r²SCAN+rVV10": 0.05, "rev-vdW-DF2": 0.28, "optB88-vdW": 0.06, "HSE06-D3(BJ)": -0.12, "ωB97M-V": -0.04, "spread": "0.40 eV"}, "desorption_barrier_of_the_by_product_eV": {"r²SCAN+rVV10": 0.36, "rev-vdW-DF2": 0.26, "optB88-vdW": 0.35, "HSE06-D3(BJ)": 0.28, "ωB97M-V": 0.31, "spread": "0.10 eV (28%)"}, "vibrations": "calculated", "log10_prefactor_per_second_at_250_C": 12.8}, "log10_rate_of_the_fastest_reaction_per_site_per_second": {"r²SCAN+rVV10": [-4.8, -3.9, -3.3], "rev-vdW-DF2": [-7.7, -6.3, -5.3], "optB88-vdW": [-4.1, -3.3, -2.8], "HSE06-D3(BJ)": [-3.9, -3.2, -2.7], "ωB97M-V": [-5.2, -4.2, -3.6], "spread": [3.8, 3.1, 2.6]}}}, "co_reactant_on_the_clean_surface": {"Mo(110)": {"cell": "1.12 nm², 64 atoms before the gas, 3×3 k-points and 510 eV", "whole_molecule": {"held_by": "2 bonds between its H and the face's Mo", "shortest_distances_Å": {"its H to the face's Mo": 1.88}, "its_most_stretched_bond": "H–H, by 17%", "bader_charge_of_the_bound_molecule_e": -0.17, "binding_energy_eV": {"r²SCAN+rVV10": -0.5, "rev-vdW-DF2": -0.4, "optB88-vdW": -0.35, "spread": "0.15 eV (30%)"}, "vibrations": "calculated", "desorption": {"log10_prefactor_per_second_at_250_C": 14.5, "log10_rate_constant_per_second": {"r²SCAN+rVV10": [9.2, 10.2, 10.9], "rev-vdW-DF2": [10.3, 11.1, 11.7], "optB88-vdW": [10.9, 11.6, 12.1], "spread": [1.7, 1.4, 1.2]}}}, "fastest_reaction_by_r²SCAN+rVV10_at_250_C": {"equation": "H₂ → H* + H*", "sort": "scission of its H–H bond", "lengths_at_its_top_Å": {"H–H, parting": 1.06}, "bader_charge_of_the_gas's_atoms_at_its_end_e": -0.98, "barrier_eV": {"r²SCAN+rVV10": 0.05, "rev-vdW-DF2": 0.07, "optB88-vdW": 0.08, "spread": "0.03 eV"}, "top_eV": {"r²SCAN+rVV10": -0.45, "rev-vdW-DF2": -0.34, "optB88-vdW": -0.27, "spread": "0.18 eV (40%)"}, "reaction_energy_eV": {"r²SCAN+rVV10": -1.62, "rev-vdW-DF2": -1.41, "optB88-vdW": -1.33, "spread": "0.29 eV (18%)"}, "vibrations": "calculated"}, "log10_rate_of_the_fastest_reaction_per_site_per_second": {"r²SCAN+rVV10": [6.3, 6.2, 6.2], "rev-vdW-DF2": [6.3, 6.2, 6.1], "optB88-vdW": [6.2, 6.2, 6.1], "spread": [0.1, 0.0, 0.1]}}}, "co_reactant_on_what_the_precursor_leaves_at_250_C": {"HfO₂": {"the_fragment": "It's the product of Mo(CO)₆ → Mo(CO)₅* + CO. The fragment is taken as given. By r²SCAN+rVV10 at 250 °C and 10 Pa it forms at 10^-3.9 s⁻¹ for each site. An atom that is called the face's may be the fragment's.", "cell": "1.19 nm², 116 atoms before the gas, 1×1 k-points and 540 eV", "doubts": ["Some of these results are doubtful; see the notes after them."], "whole_molecule": {"held_by": "no bond or hydrogen bond, going by distances", "shortest_distances_Å": {"its H to the face's H": 2.13}, "bader_charge_of_the_bound_molecule_e": 0.0, "binding_energy_eV": {"r²SCAN+rVV10": -0.11, "rev-vdW-DF2": -0.1, "optB88-vdW": -0.14, "HSE06-D3(BJ)": -0.14, "ωB97M-V": -0.13, "spread": "0.04 eV (36%)"}, "vibrations": "calculated", "desorption": {"log10_rate_constant_per_second": {"r²SCAN+rVV10": ["at once", "at once", "at once"], "rev-vdW-DF2": ["at once", "at once", "at once"], "optB88-vdW": [12.8, 12.9, 13.0], "HSE06-D3(BJ)": [12.8, 12.9, 13.0], "ωB97M-V": [12.9, 13.0, 13.1]}}}, "fastest_reaction_by_r²SCAN+rVV10_at_250_C": {"equation": "Mo(CO)₅* + H₂ → Mo(CO)₄(H₂)* + CO", "sort": "displacement of the fragment's CO", "lengths_at_its_top_Å": {"Mo–C, parting": 3.43, "Mo–H, forming": 3.59}, "barrier_eV": {"r²SCAN+rVV10": 1.21, "rev-vdW-DF2": 1.27, "optB88-vdW": 1.21, "HSE06-D3(BJ)": 1.17, "ωB97M-V": 1.0, "spread": "0.27 eV (22%)"}, "top_eV": {"r²SCAN+rVV10": 1.1, "rev-vdW-DF2": 1.17, "optB88-vdW": 1.08, "HSE06-D3(BJ)": 1.04, "ωB97M-V": 0.87, "spread": "0.30 eV (27%)"}, "reaction_energy_with_the_by_product_in_the_gas_eV": {"r²SCAN+rVV10": 1.03, "rev-vdW-DF2": 1.11, "optB88-vdW": 1.12, "HSE06-D3(BJ)": 1.01, "ωB97M-V": 0.78, "spread": "0.34 eV (33%)"}, "desorption_barrier_of_the_by_product_eV": {"r²SCAN+rVV10": 0.38, "rev-vdW-DF2": 0.33, "optB88-vdW": 0.43, "HSE06-D3(BJ)": 0.44, "ωB97M-V": 0.39, "spread": "0.11 eV (29%)"}, "vibrations": "calculated", "log10_prefactor_per_second_at_250_C": 15.4}, "log10_rate_of_the_fastest_reaction_per_site_per_second": {"r²SCAN+rVV10": [-5.8, -3.3, -1.5], "rev-vdW-DF2": [-6.6, -3.9, -2.1], "optB88-vdW": [-6.3, -3.7, -2.0], "HSE06-D3(BJ)": [-5.2, -2.8, -1.2], "ωB97M-V": [-3.0, -1.0, 0.4], "spread": [3.6, 2.9, 2.5]}, "other_reactions": [{"equation": "Mo(CO)₅* + H₂ → Mo(CO)₅(H₂), which leaves the face", "no_result": "DFT followed it, but its top, its product or its rate was unsound, so its values are left out. As calculated it wasn't clearly faster than those that are given, though it might be."}], "notes_on_the_results": {"doubts": ["D3's coefficients for Mo switch near these structures, by a step of about 0.09 eV for each such atom, so HSE06-D3(BJ)'s values are less sure."]}}}, "comparison": {"about": "These are calculated steps on ideal slabs, and no forecast of whether or where a film grows, even where the methods agree. A rule that we built on such steps called 22 of 50 published cases of selective deposition rightly (44%), where always saying “no selectivity” gets 25. What follows comes from the same states as the rates above. The precursor's uptake is how often an empty site gains it for at least a second. Where the bound molecule stays that long, every collision is assumed to count, less any that a calculated saddle before that state turns back. Otherwise it's the collisions times the chance of its likeliest reaction that leaves its central atom there. It has a range where a product can fall back or carry that atom off, or where the whole molecule, if it ignored its neighbours, would fill most sites but leaves within a second, as the further step that uses that state up takes a second or no time. Where r²SCAN+rVV10 has a by-product leave within that second, its calculated exit is the further step, and gives no range.", "log10_of_the_precursor's_uptake_on_Mo(110)_over_that_on_HfO₂": {"r²SCAN+rVV10": [9.0, 8.1, 7.4], "rev-vdW-DF2": [11.9, 10.4, 9.4], "optB88-vdW": [8.3, 7.5, 6.9], "spread": [3.6, 2.9, 2.5]}, "at_250_C": "By r²SCAN+rVV10, on Mo(110) the precursor binds by 5.4 eV and stays, and is assumed to be taken up at every collision, which is an upper limit, as any barrier on its way in is left out. On Mo(110) its bound state already has a bond far longer than in the gas, and so is partly reacted. On HfO₂ the precursor is taken up by reacting (Mo(CO)₆ → Mo(CO)₅* + CO), at about 10^-4 s⁻¹. Its calculated uptake is at least tenfold faster on Mo(110) by all 3 methods."}, "run_times": {"about": "Measured hours of all the calculations that this pair draws on, most of which other records share. A card is a GPU.", "programs": ["dft", "dft", "PET-MAD-S 1.6.0", "simple-dftd3 1.7"], "r²SCAN+rVV10": {"core_hours": 298.13}, "rev-vdW-DF2": {"core_hours": 17.99}, "optB88-vdW": {"core_hours": 20.82}, "HSE06-D3(BJ)": {"core_hours": 19.03, "card_hours": 0.07}, "ωB97M-V": {"core_hours": 85.16, "card_hours": 0.17}, "searches, and other runs": {"core_hours": 120.66, "card_hours": 0.11}}}